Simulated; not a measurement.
{"formula": "Ba3Eu2MoO9", "space_group": "C2/m", "property": "refractive index and optical absorption", "method": {"name": "r²SCAN by independent particles, moved to HSE06's gap, without excitons, local fields, phonons or spin–orbit coupling", "program": "dft", "known_error": "Our tests don't cover a spectrum that fails its checks."}, "notes": ["The remaining notes are on the crystal's structure and ground state.", "r²SCAN puts Eu's filled 4f levels too high, which narrows the gap of a compound of divalent Eu or closes it, and its volume can be 5% too small. It also binds trivalent Eu too weakly, by about 0.6 eV for each Eu atom beyond its usual error, in our test against measurement.", "Beside the open 4f shell of trivalent Ce, Eu or Yb, the gap in r²SCAN usually opens at the 4f levels, and was 4 to 8 times too narrow in our tests on five oxides.", "r²SCAN can choose the wrong magnetic order, or give one to a crystal that really has none."], "caution": "Some of these results are doubtful; see the notes after them.", "structure": {"cell": {"a": 10.593, "b": 6.053, "c": 7.473, "beta": 90.05}, "sites": [["Ba", "2a", 0, 0, 0], ["Ba", "4i", 0.3354, 0, 0.314], ["Eu", "4i", 0.331, 0, 0.823], ["Mo", "2c", 0, 0, 0.5], ["O", "2b", 0, 0.5, 0], ["O", "4e", 0.25, 0.25, 0], ["O", "4i", 0.129, 0, 0.6784], ["O", "8j", 0.0914, 0.2268, 0.3714]], "relaxed_in": "r²SCAN", "starting_structure": "a guess, made by putting other elements into another crystal's structure, and relaxing or resizing it with learned potentials"}, "values": {"refractive_index_at_589_nm": null, "onset_of_direct_absorption_at_1_per_μm_eV": null}, "ground_state": {"method": "r²SCAN", "program": "dft", "energy_above_hull_meV_per_atom": 31, "magnetic_order": "ferromagnetic", "kind_of_order_is_decided_in_this_method": false}, "notes_on_the_results": {"notes": ["The unshifted direct gap is under 0.15 eV. The dipoles grow as one over that gap, and a shift doesn't shrink them, so the absorption near the edge can be far too high. So none of the figures in these notes is given as a value.", "Optical spectrum by independent particles, in the DFT code with r²SCAN, without excitons, local fields, phonons or spin–orbit coupling. Every transition is moved up by 2.87 eV, which makes the least direct gap 2.97 eV, as in HSE06. The band gap in HSE06 is 2.87 eV, and without phonons nothing is absorbed between the two.", "The transition across r²SCAN's least direct gap, at Γ, is forbidden or nearly so: its Kane energy 2|p|²/m is under 0.01 eV. No transition at that point up to 3.0 eV higher has a mean Kane energy of 1 eV.", "Averaged over polarisations, absorption reaches 1 per μm (10⁴ cm⁻¹) at 2.99 eV, which is 0.12 eV above the band gap of 2.87 eV, and 10 per μm at 3.26 eV. At 589 nm (2.10 eV) there is none.", "Some polarisation reaches 1 per μm at 2.97 eV, and at 3.39 eV all of them do, a spread of 0.42 eV. The first polarisation lies along b and the last at 42° from a, 90° apart.", "Up to 10 eV, the mean ε₂, smoothed by 0.1 eV, has peaks of 2.0 at 3.7 eV and 6.6 at 7.0 eV.", "With the ions held, the mean permittivity is 4.22 in the static limit, for a long-wave index of 2.05 and a birefringence of 0.079. At 589 nm the mean refractive index is 2.12 (2.05 at 31° from a, 2.14 at 31° from c and 2.17 along b), with a birefringence of 0.121. The mean index rises by 0.0677 from 656 to 486 nm, for an Abbe number of 16.6.", "Sunlight (AM1.5G) offers 2.6 mA/cm² above the band gap of 2.87 eV, of which a film 500 nm thick on a mirror, with no reflection at its front, absorbs 1.8 by direct transitions. With only the radiative loss of a perfect absorber with that gap, the film's efficiency would be 4.3%.", "The shift exceeds the gap that it corrects, so the strength of the absorption near the edge is uncertain. In a magnet one shift for all transitions is crude, and those within an ion's own shell, which colour many such crystals, are missing. r²SCAN misplaces the f levels of Eu, so the transitions from or to them are unreliable.", "The remaining notes are on the crystal's structure and ground state.", "The crystal's relaxation began in space group P-3m1 with 15 atoms in the primitive cell, and didn't keep that symmetry.", "Another structure of this formula, one built by analogy with a form of Ba₃Er₂MoO₉, in space group C2/c, lies 19 meV per atom below the crystal.", "Its Eu has a moment of about 6 μB, which marks it as trivalent, or nearly so. The real trivalent ion has no moment in its ground state, since its orbital moment, which is left out here, cancels its spin. r²SCAN also puts its one empty majority-spin 4f level at or just above the Fermi level, which closes any real gap or makes it far too narrow.", "The magnetic order is undecided, since the lowest states are too close to rank with confidence."]}, "run_times": {"this_property": ["HSE06 single point with band energies (15 atoms, 36 k-points, bands at 3 k-points, spin-polarised): 29 s on 16 vCPUs (AMD EPYC).", "r²SCAN single point with independent-particle optics (15 atoms, 384 k-points, 166 bands, k·p interpolation between the k-points, spin-polarised): 55 s on 16 vCPUs (AMD EPYC).", "r²SCAN single point with independent-particle optics (15 atoms, 384 k-points, 1 k-point for the optics, 62 empty bands, spin-polarised): 4.4 min on 16 vCPUs (Intel Xeon).", "Together these used 93 vCPU-minutes."]}}